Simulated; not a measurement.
{"formula": "K2PtTe2", "space_group": "Immm", "property": "band gap under pressure", "method": {"name": "r²SCAN+rVV10, from cells of slightly less and more volume with the shape and atoms relaxed, at 0 K", "program": "dft", "known_error": "In our tests of r²SCAN on nine mostly stiff crystals without moments, the gap's dE/d ln V was on average 1.0 eV from the measured one and its dE/dP 7 meV per GPa, though a soft crystal's error per GPa can be many times that."}, "notes": ["The slopes leave out spin–orbit coupling, which can change them.", "The remaining notes are on the crystal's structure and ground state.", "Without spin–orbit coupling, a narrow gap in r²SCAN+rVV10 of a compound of Sb, Te, Hg or Tl can be too wide as well as too narrow."], "caution": "Some of these results are doubtful; see the notes after them.", "structure": {"cell": {"a": 3.968, "b": 7.862, "c": 10.181}, "sites": [["K", "4i", 0, 0, 0.2946], ["Pt", "2b", 0, 0.5, 0.5], ["Te", "4g", 0, 0.2234, 0]], "relaxed_in": "r²SCAN+rVV10", "starting_structure": "a calculated one from the Materials Project"}, "values": {"gap_slope_with_pressure_meV_per_GPa": 4.9, "gap_slope_with_log_volume_eV": -0.13, "least_direct_gap_slope_with_log_volume_eV": -0.73, "hydrostatic_bulk_modulus_GPa": 26.7}, "ground_state": {"method": "r²SCAN+rVV10", "program": "dft", "energy_above_hull_meV_per_atom": 0, "band_gap_eV": 1.0, "band_gap_with_spin_orbit_eV": 0.96, "magnetic_order": "none"}, "notes_on_the_results": {"notes": ["With 2% less and more volume (steps of 0.02 in ln V), and the shape and atoms relaxed, the pressure changes by +0.56 and −0.51 GPa, which is a bulk modulus of 26.7 GPa. Each 1% of volume changes a by 0.14%, b by 0.41% and c by 0.44%.", "The r²SCAN+rVV10 gap changes by +3 meV when squeezed and by −3 meV when stretched, so dE/d ln V is −0.13 eV and dE/dP is 4.9 meV per GPa.", "The least direct gap changes by +15 meV when squeezed and by −14 meV when stretched, so its dE/d ln V is −0.73 eV and its dE/dP is 27.1 meV per GPa.", "A slope of under 1 eV in the volume is within the method's error, so even its sign is unsure."]}, "run_times": {"this_property": ["r²SCAN+rVV10 relaxation in a fixed cell, 6 runs (5 atoms, 288 k-points): from 5 s (1 step) to 12 s (5 steps) on 16 vCPUs (AMD EPYC), summing to 48 s.", "r²SCAN+rVV10 single point with band energies, 3 runs (5 atoms, 72 k-points, bands at 61 k-points): 8 to 10 s each on 4 vCPUs (AMD EPYC), summing to 27 s.", "Together these used 15 vCPU-minutes."]}}